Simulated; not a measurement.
{"series": "Loss of NHMe from M(NHMe)4 as a radical, in the gas", "what_changes": "the central atom, M", "about": "These values are gathered from the members' own records, and the series may have further members that aren't given here. A pair of members is compared in the methods that have both. The methods disagree on it if two put it in opposite orders, each by more than any stated margin, and it's otherwise too close to tell if one is within that margin. Signs are counted likewise. A percentage is null where the mean size is within the margin. Agreement between methods doesn't show that they're right.", "quantities": [{"quantity": "the reaction's enthalpy at 298 K, in kJ/mol", "methods_and_checks": [{"for": ["Ti(NHMe)4", "Zr(NHMe)4", "Hf(NHMe)4", "V(NHMe)4"], "about": "Single points, in Gaussian bases, on PBE0-D3(BJ) structures, with shared vibrational and spin–orbit terms. CCSD(T) is in a triple-zeta basis, with MP2's correction to quadruple zeta. A member may never have been made. The check that follows covers only the members that are marked as within it. On 30 measured transition metals' bond enthalpies (nearly all to F, Cl or methyl, and none of them to Zr or Hf), ωB97M-V is off by a mean of 18 kJ/mol (4.8%), and passes the marks that were set beforehand."}, {"for": ["Si(NHMe)4", "Ge(NHMe)4", "Sn(NHMe)4"], "about": "Single points, in Gaussian bases, on PBE0-D3(BJ) structures, with shared vibrational and spin–orbit terms. CCSD(T) is in a triple-zeta basis, with MP2's correction to quadruple zeta. A member may never have been made. The check that follows covers only the members that are marked as within it. On 36 measured main-group bond enthalpies (nearly all to H, halogens or alkyls, and none of them to Ga or In), ωB97M-V is off by a mean of 10 kJ/mol (3.1%), and passes the marks that were set beforehand."}], "members": [{"member": "Ti(NHMe)4", "note": "ωB97M-V's reaction energy is 27 kJ/mol below CCSD(T)'s 366 (both electronic), so the main value is unsure.", "ωB97M-V": 326.1, "PBE0-D3(BJ)": 325.0, "r²SCAN-D4": 334.0, "ωB97M(2)": 346.7, "CCSD(T)": 353.6}, {"member": "Zr(NHMe)4", "ωB97M-V": 383.3, "PBE0-D3(BJ)": 364.4, "r²SCAN-D4": 355.1, "ωB97M(2)": 384.0, "CCSD(T)": 382.7}, {"member": "Hf(NHMe)4", "ωB97M-V": 411.2, "PBE0-D3(BJ)": 389.7, "r²SCAN-D4": 381.4, "ωB97M(2)": 412.8, "CCSD(T)": 410.5}, {"member": "V(NHMe)4", "note": "ωB97M-V's reaction energy is 31 kJ/mol below CCSD(T)'s 341 (both electronic), so the main value is unsure.", "ωB97M-V": 297.0, "PBE0-D3(BJ)": 298.4, "r²SCAN-D4": 315.4, "ωB97M(2)": 328.9, "CCSD(T)": 328.4}, {"member": "Si(NHMe)4", "ωB97M-V": 451.7, "PBE0-D3(BJ)": 421.1, "r²SCAN-D4": 408.1, "ωB97M(2)": 451.0, "CCSD(T)": 446.8}, {"member": "Ge(NHMe)4", "ωB97M-V": 333.4, "PBE0-D3(BJ)": 315.5, "r²SCAN-D4": 295.0, "ωB97M(2)": 343.3, "CCSD(T)": 344.0}, {"member": "Sn(NHMe)4", "ωB97M-V": 268.4, "PBE0-D3(BJ)": 245.6, "r²SCAN-D4": 221.8, "ωB97M(2)": 275.9, "CCSD(T)": 273.9}], "agreement": {"margin": 4.0, "all methods": {"on_each_member's_sign": {"agree": 7, "disagree": 0}, "on_each_pair's_order": {"agree": 19, "disagree": 2}}, "PBE0-D3(BJ) against ωB97M-V": {"on_each_member's_sign": {"agree": 7, "disagree": 0}, "on_each_pair's_order": {"agree": 20, "disagree": 1}, "mean_difference": -15.9, "mean_absolute_difference_as_percent_of_the_mean_size": 4.6, "mean_absolute_difference_in_changes_between_members_as_percent_of_their_mean_size": 17.1}, "r²SCAN-D4 against ωB97M-V": {"on_each_member's_sign": {"agree": 7, "disagree": 0}, "on_each_pair's_order": {"agree": 19, "disagree": 2}, "mean_difference": -22.9, "mean_absolute_difference_as_percent_of_the_mean_size": 8.6, "mean_absolute_difference_in_changes_between_members_as_percent_of_their_mean_size": 36.9}, "ωB97M(2) against ωB97M-V": {"on_each_member's_sign": {"agree": 7, "disagree": 0}, "on_each_pair's_order": {"agree": 20, "disagree": 0, "too_close_to_tell": 1}, "mean_difference": 10.2, "mean_absolute_difference_as_percent_of_the_mean_size": 3.0, "mean_absolute_difference_in_changes_between_members_as_percent_of_their_mean_size": 17.5}, "CCSD(T) against ωB97M-V": {"on_each_member's_sign": {"agree": 7, "disagree": 0}, "on_each_pair's_order": {"agree": 20, "disagree": 1}, "mean_difference": 9.83, "mean_absolute_difference_as_percent_of_the_mean_size": 3.3, "mean_absolute_difference_in_changes_between_members_as_percent_of_their_mean_size": 21.1}}}, {"quantity": "the length of the bond that breaks, in Å", "methods_and_checks": ["Relaxed in PBE0-D3(BJ), in the DFT code. On 33 measured gas-phase bond lengths, PBE0-D3(BJ) is off by a mean of 0.009 Å (0.5%), and passes the marks that were set beforehand."], "members": [{"member": "Ti(NHMe)4", "PBE0-D3(BJ)": 1.902}, {"member": "Zr(NHMe)4", "PBE0-D3(BJ)": 2.054}, {"member": "Hf(NHMe)4", "PBE0-D3(BJ)": 2.038}, {"member": "V(NHMe)4", "PBE0-D3(BJ)": 1.85}, {"member": "Si(NHMe)4", "PBE0-D3(BJ)": 1.717}, {"member": "Ge(NHMe)4", "PBE0-D3(BJ)": 1.825}, {"member": "Sn(NHMe)4", "PBE0-D3(BJ)": 2.019}]}]}